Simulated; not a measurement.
{"formula": "CeBiFe2O6", "space_group": "Pc", "property": "effective masses", "method": {"name": "r²SCAN+U without spin–orbit coupling or phonons, as the bare bands' conductivity masses, averaged over each edge's carriers at 300 K", "program": "The DFT code and BoltzTraP2 26.3.1"}, "notes": ["A carrier's mass is the harmonic mean over directions.", "The distance to the next band is the least at one k-point, among the states within 0.1 eV of the edge.", "A density-of-states mass is that of one band with both spins which would hold as many carriers.", "Spin–orbit coupling on its heavy atoms can change the masses markedly.", "The moments are held in their order, which a real crystal may have lost at 300 K. Another order, even of nearly the same energy, can halve or double a heavy mass.", "Values are capped at 50 mₑ. A heavier mass is only rough, and the interpolation's noise can make it far too light.", "These masses can depend strongly on the U, and with the same U two codes differed by a quarter in one of our tests. Real carriers in such a crystal may hop as small polarons, which are left out.", "Coordinates of k are in the reciprocal axes of the conventional cell.", "The remaining notes are on the crystal's structure and ground state.", "In our tests on oxides, the gap in r²SCAN with a U missed measured ones by 0.5 eV on average, and was about as often too wide as too narrow.", "With spin–orbit coupling a gap in r²SCAN+U is usually too narrow, so it needn't be nearer the real one than the gap without.", "r²SCAN+U can choose the wrong magnetic order, or give one to a crystal that really has none."], "caution": "Some of these results are doubtful; see the notes after them.", "values": {"electron_mass_mₑ": 10, "electron_masses_by_direction_mₑ": {"at 12° from c": 8.2, "along b": 10, "at 12° from the normal to the bc plane": 12}, "electron_density_of_states_mass_mₑ": 9.0, "effective_density_of_conduction_states_at_300_K_per_cm3": 6.8e+20, "conduction_bottom_at": "zone-boundary point k = (0.5, 0, 0)", "distance_to_the_next_conduction_band_of_its_spin_eV": 0.0, "distance_to_the_conduction_bottom_of_the_other_spin_eV": 0.01, "hole_mass_mₑ": "over 50", "hole_masses_by_direction_mₑ": {"at 13° from c": "over 50", "at 13° from the normal to the bc plane": "over 50", "along b": "over 50"}, "hole_density_of_states_mass_mₑ": 26, "effective_density_of_valence_states_at_300_K_per_cm3": 3.3e+21, "valence_top_at": "zone-boundary point k = (0.5, 0.5, 0)", "distance_to_the_next_valence_band_of_its_spin_eV": 0.0, "distance_to_the_valence_top_of_the_other_spin_eV": 1.74}, "structure": {"cell": {"a": 5.468, "b": 5.642, "c": 9.557, "beta": 124.72}, "sites": [["Ce", "2a", 0, 0.2061, 0], ["Bi", "2a", 0.4951, 0.303, 0.485], ["Fe", "2a", 0.2615, 0.2472, 0.7515], ["Fe", "2a", 0.7628, 0.2485, 0.2515], ["O", "2a", 0.051, 0.4405, 0.2266], ["O", "2a", 0.1063, 0.2252, 0.5044], ["O", "2a", 0.4389, 0.2764, 0.0048], ["O", "2a", 0.5153, 0.0442, 0.2994], ["O", "2a", 0.6088, 0.4596, 0.8011], ["O", "2a", 0.9295, 0.0461, 0.7114]], "relaxed_in": "r²SCAN+U (U = 1 eV on Ce and 2.5 eV on Fe)", "starting_structure": "a calculated one from the Alexandria database"}, "ground_state": {"method": "r²SCAN+U", "program": "dft", "energy_above_hull_meV_per_atom": 40, "magnetic_order": "ferrimagnetic"}, "notes_on_the_results": {"notes": ["Two bands of one spin meet at the conduction bottom, to within 5 meV.", "Holes, whose edge lies at the zone-boundary point k = (0.5, 0.5, 0): 76 mₑ at 13° from c, 160 at 13° from the normal to the bc plane and 180 along b, with a harmonic mean of 120. Their density-of-states mass, that of one band with both spins which would hold as many carriers as all their valleys do, is 25.8 mₑ. At the edge's own wavevector, the next band of its spin lies 0.01 eV lower. Among the states within 0.1 eV of the edge, that vertical distance falls to zero. The other spin's edge lies about 1.74 eV lower.", "HSE06 puts the valence top at zone-boundary point k = (0, 0.5, 0), so the holes' masses may differ from these.", "The gap of these bands, 0.69 eV, is well under HSE06's, 2.21, but HSE06 can overstate the gaps of such compounds, so either may be the nearer.", "The conduction band may be cerium's 4f, which r²SCAN misplaces.", "The remaining notes are on the crystal's structure and ground state.", "The crystal's relaxation moved far from the starting structure.", "The crystal's relaxation began in space group P2_1/c with 20 atoms in the primitive cell, and didn't keep that symmetry."], "on_the_method": {"known_error": "We have no test on magnets or on bands as narrow as its electrons' and holes', whose masses depend strongly on the functional and the U, and whose real carriers often hop as small polarons."}}, "run_times": {"this_property": ["r²SCAN+U single point with band energies, 6 runs (20 atoms, 160 k-points, spin-polarised): from 53 s (bands at 1 k-point) to 4.2 min (bands at 67 k-points) on 16 vCPUs, summing to 16 min.", "BoltzTraP2, band interpolation and Boltzmann transport (20 atoms, 14 bands, 366 irreducible k-points): 8 s on 4 vCPUs (Intel Xeon).", "Together these used 4.2 vCPU-hours."]}}